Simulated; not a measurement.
{"formula": "BaGa2Se4", "space_group": "Cccm", "property": "Bader charges", "method": {"name": "r²SCAN+rVV10, with Bader's analysis of the density", "program": "our DFT code", "known_error": "In our tests on over 100 crystals, our DFT code's and VASP's mean charges of an element differed by 0.01 e in the median, and by about 0.3 e at most, in perchlorates, where our DFT code's match a calculation with all the electrons."}, "notes": ["A Bader charge is not an oxidation state: in a salt it's usually smaller, and in an alloy it also counts how the atoms share the space.", "Our own script averages the atoms' charges, and gives any maximum of the density on a bond between two like atoms of a non-metal or metalloid to those atoms.", "The remaining notes are on the crystal's structure and ground state.", "The gap in r²SCAN+rVV10 is typically 20 to 30% too narrow, by our tests."], "values": {"mean_charges_e": {"Ba": 1.5, "Ga": 1.08, "Se": -0.92}, "mean_basin_volumes_Å3": {"Ba": 27.7, "Ga": 13.9, "Se": 35.2}}, "structure": {"cell": {"a": 6.269, "b": 11.285, "c": 11.334}, "sites": [["Ba", "4a", 0, 0, 0.25], ["Ga", "8l", 0.0007, 0.2573, 0], ["Se", "8k", 0.25, 0.25, 0.163], ["Se", "8l", 0.2405, 0.9131, 0]], "relaxed_in": "r²SCAN+rVV10", "starting_structure": "a calculated one from the Materials Project"}, "ground_state": {"method": "r²SCAN+rVV10", "program": "our DFT code", "energy_above_hull_meV_per_atom": 0, "magnetic_order": "none"}, "run_times": {"this_property": ["Our DFT code, r²SCAN+rVV10 single point with Bader charges (14 atoms, 108 k-points): 33 s on 4 vCPUs (AMD EPYC)."]}}